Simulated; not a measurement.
{"formula": "Mg2Co3O8", "space_group": "P6_3mc", "property": "magnetic ordering temperature, exchange couplings and magnons", "method": {"name": "r²SCAN+U (U = 2.3 eV on Co) fit to collinear orders' energies, with a classical Monte Carlo", "program": "The DFT code and UppASD 6.0.2", "known_error": "On oxides and fluorides with a U it was mostly too low, and came within a quarter of the measured ordering temperature for 7 of 9 in our first test but only 1 of 11 in a second, where it gave 0.1 to 2 times the measured one, and it was far too high for a ferromagnetic iodide."}, "notes": ["These values belong to the calculated collinear order, which may well not be the real one, and another order would have others.", "The couplings are from the energies of collinear orders, with the relaxed crystal held. 12 runs were made, in cells of up to 52 atoms. The k-meshes have 24 to 48 points.", "The Curie–Weiss temperature is much rougher than an ordering temperature, and can have the wrong sign where couplings compete.", "A coupling's neighbours are the number of such pairs that an atom of its first site has, on average.", "With the same couplings, quantum spins S would have mean-field and Curie–Weiss temperatures (S + 1)/S times as large as these classical ones.", "With a U the couplings and magnons may still be too strong. Classical spins order too low, which can hide that in the temperature.", "The remaining notes are on the crystal's structure and ground state.", "In our tests on oxides, the gap in r²SCAN with a U missed measured ones by 0.5 eV on average, and was about as often too wide as too narrow.", "r²SCAN+U can choose the wrong magnetic order, or give one to a crystal that really has none."], "caution": "Some of these results are doubtful; see the notes after them.", "values": {"curie_temperature_K": null, "mean_field_temperature_K": null, "curie_weiss_temperature_K": 85, "model_keeps_the_order": null, "magnon_bandwidth_meV": null, "mean_spins_with_what_they_induce_μB": {"Co": 1.0}, "chief_couplings": [{"pair": "Co–Co", "distance_Å": 2.78, "neighbours": 2, "J_meV": 10.7}, {"pair": "Co–Co", "distance_Å": 2.87, "neighbours": 2, "J_meV": 1.9}, {"pair": "Co–Co", "distance_Å": 4.89, "neighbours": 4, "J_meV": -0.6}, {"pair": "Co–Co", "distance_Å": 5.62, "neighbours": 2, "J_meV": 0.31}, {"pair": "Co–Co", "distance_Å": 5.65, "neighbours": 4, "J_meV": -0.34}]}, "structure": {"cell": {"a": 5.648, "c": 9.236}, "sites": [["Mg", "2b", "1/3", "2/3", 0], ["Mg", "2b", "1/3", "2/3", 0.4033], ["Co", "6c", 0.1641, 0.8359, 0.6802], ["O", "2a", 0, 0, 0.0733], ["O", "2b", "1/3", "2/3", 0.788], ["O", "6c", 0.1575, 0.8425, 0.2788], ["O", "6c", 0.4813, 0.5187, 0.5655]], "relaxed_in": "r²SCAN+U (U = 2.3 eV on Co)", "starting_structure": "a calculated one from the Alexandria database"}, "ground_state": {"method": "r²SCAN+U", "program": "dft", "energy_above_hull_meV_per_atom": 79, "magnetic_order": "ferromagnetic", "kind_of_order_is_decided_in_this_method": false}, "notes_on_the_results": {"notes": ["They are fitted to E = −Σ J e·e over pairs of unit vectors, so a positive J favours parallel spins. There are 7 couplings, out to 5.6 Å, which take in those of longer bonds. Of the couplings, 2 are too small to tell from none, and taken as none. The fit misses the energies by 0.08 meV per spin, where those energies span 16 meV per spin.", "All of one atom's couplings add up to: Co +21.9 meV.", "Cooled in UppASD, the model ends in a spiral or canted state, 0.11 meV per spin below this order. That gain is 1.0% of the cooled state's energy. In that state the Co–Co pairs at 2.87 Å that are parallel in this order have a mean cosine of −0.17, and the Co–Co pairs at 4.89 Å that are parallel in this order have a mean cosine of −0.25. The gain is under twice what the fit misses its own energies by, so it doesn't show which state is really lower.", "In a classical Monte Carlo (UppASD) it is disordered even at a twenty-fifth of the 86 K of mean field, so no ordering temperature or magnons are given.", "The remaining notes are on the crystal's structure and ground state.", "The magnetic order is undecided, since the lowest states are too close to rank with confidence.", "The gap depends on the order: in r²SCAN+U and on the same k-points, another state, with opposed spins and no net moment, has a gap that is 0.23 eV wider."]}, "run_times": {"this_property": ["r²SCAN+U single point, 9 runs (spin-polarised): from 20 s (26 atoms, 48 k-points) to 66 s (52 atoms, 24 k-points) on 16 vCPUs (AMD EPYC), summing to 7.0 min.", "r²SCAN+U single point, 3 runs (26 atoms, 48 k-points, spin-polarised): 26 to 42 s each on 4 vCPUs (AMD EPYC), summing to 97 s.", "UppASD, classical Heisenberg Monte Carlo temperature scan with the model's ground state (6 spins and 42 couplings per cell, supercells of some thousands of spins): 12 s on 16 vCPUs (AMD EPYC).", "Together these used 2.0 vCPU-hours."]}}